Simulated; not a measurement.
{"formula": "Mg2ZnN2", "space_group": "C2/m", "property": "infrared spectrum", "method": {"name": "r²SCAN, from the harmonic vibrations at Γ and the Born charges", "program": "dft", "known_error": "In our tests of r²SCAN on 200 measured infrared and Raman lines of 41 crystals, half of the frequencies were within 1.6% and nine in ten within 7%, soft ones worst, but no intensity was compared with a measurement."}, "notes": ["By symmetry, the optical modes are 10Ag + 5Bg, seen in Raman spectra alone; and 4Au + 8Bu, seen in infrared spectra alone.", "Only a few kinds of bond are examined in naming a mode's motion, so it may also stretch others.", "The lines are at their harmonic, transverse frequencies. Stability away from Γ wasn't calculated. Intensities are areas, averaged over directions and for a mole of the formula as it's written. A relative one has the largest as 100, and is null where symmetry forbids the line. Brackets give the direction of the field that is absorbed. Only the main shares of the kinetic energy are given."], "caution": "The crystal's structure or ground state is in some doubt; see the notes after the results.", "structure": {"cell": {"a": 11.135, "b": 3.872, "c": 7.379, "beta": 123.53}, "sites": [["Mg", "4i", 0.0535, 0, 0.2299], ["Mg", "4i", 0.3368, 0, 0.999], ["Zn", "4i", 0.3595, 0, 0.3826], ["N", "4i", 0.18, 0, 0.0995], ["N", "4i", 0.476, 0, 0.6911]], "relaxed_in": "r²SCAN", "starting_structure": "a calculated one from the Alexandria database"}, "values": {"infrared_active_lines": 12, "strongest_line_cm-1": 547, "its_intensity_km_per_mol": 1032, "total_intensity_km_per_mol": 3665, "highest_polar_longitudinal_frequency_cm-1": 731, "lines": [{"frequency_cm-1": 107, "symmetry": "Bg", "relative_intensity": null, "raman_active": true, "kinetic_energy": "Zn 95%"}, {"frequency_cm-1": 132, "symmetry": "Ag", "relative_intensity": null, "raman_active": true, "kinetic_energy": "Zn 87%"}, {"frequency_cm-1": 161, "symmetry": "Bu (⊥ b)", "relative_intensity": 2, "raman_active": false, "kinetic_energy": "Mg 57%, Zn 40%"}, {"frequency_cm-1": 170, "symmetry": "Au (∥ b)", "relative_intensity": 0, "raman_active": false, "kinetic_energy": "Zn 53%, Mg 34%"}, {"frequency_cm-1": 192, "symmetry": "Ag", "relative_intensity": null, "raman_active": true, "kinetic_energy": "Mg 74%"}, {"frequency_cm-1": 202, "symmetry": "Ag", "relative_intensity": null, "raman_active": true, "kinetic_energy": "Zn 64%, N 19%, Mg 18%"}, {"frequency_cm-1": 210, "symmetry": "Bu (⊥ b)", "relative_intensity": 27, "raman_active": false, "kinetic_energy": "Mg 64%, N 19%, Zn 18%"}, {"frequency_cm-1": 214, "symmetry": "Bg", "relative_intensity": null, "raman_active": true, "kinetic_energy": "Mg 62%, N 34%"}, {"frequency_cm-1": 269, "symmetry": "Ag", "relative_intensity": null, "raman_active": true, "kinetic_energy": "Mg 91%"}, {"frequency_cm-1": 294, "symmetry": "Bu (⊥ b)", "relative_intensity": 39, "raman_active": false, "kinetic_energy": "Mg 53%, N 38%"}, {"frequency_cm-1": 309, "symmetry": "Au (∥ b)", "relative_intensity": 0, "raman_active": false, "kinetic_energy": "Mg 65%, N 34%"}, {"frequency_cm-1": 330, "symmetry": "Ag", "relative_intensity": null, "raman_active": true, "kinetic_energy": "Mg 63%, N 34%"}, {"frequency_cm-1": 343, "symmetry": "Bu (⊥ b)", "relative_intensity": 2, "raman_active": false, "kinetic_energy": "Mg 65%, N 20%"}, {"frequency_cm-1": 355, "symmetry": "Bg", "relative_intensity": null, "raman_active": true, "kinetic_energy": "Mg 65%, N 34%"}, {"frequency_cm-1": 360, "symmetry": "Ag", "relative_intensity": null, "raman_active": true, "kinetic_energy": "Mg 81%"}, {"frequency_cm-1": 395, "symmetry": "Bu (⊥ b)", "relative_intensity": 48, "raman_active": false, "kinetic_energy": "Mg 63%, N 30%"}, {"frequency_cm-1": 413, "symmetry": "Ag", "relative_intensity": null, "raman_active": true, "kinetic_energy": "N 52%, Mg 48%"}, {"frequency_cm-1": 485, "symmetry": "Bu (⊥ b)", "relative_intensity": 26, "raman_active": false, "kinetic_energy": "N 76%, Mg 20%"}, {"frequency_cm-1": 505, "symmetry": "Bg", "relative_intensity": null, "raman_active": true, "kinetic_energy": "N 65%, Mg 35%"}, {"frequency_cm-1": 518, "symmetry": "Au (∥ b)", "relative_intensity": 37, "raman_active": false, "kinetic_energy": "N 66%, Mg 34%"}, {"frequency_cm-1": 533, "symmetry": "Ag", "relative_intensity": null, "raman_active": true, "kinetic_energy": "N 89%"}, {"frequency_cm-1": 547, "symmetry": "Bu (⊥ b)", "relative_intensity": 100, "raman_active": false, "kinetic_energy": "N 81%", "motion": "stretches Zn–N"}, {"frequency_cm-1": 560, "symmetry": "Ag", "relative_intensity": null, "raman_active": true, "kinetic_energy": "N 85%", "motion": "stretches Zn–N"}, {"frequency_cm-1": 633, "symmetry": "Au (∥ b)", "relative_intensity": 42, "raman_active": false, "kinetic_energy": "N 67%, Mg 33%"}, {"frequency_cm-1": 641, "symmetry": "Bg", "relative_intensity": null, "raman_active": true, "kinetic_energy": "N 65%, Mg 35%"}, {"frequency_cm-1": 652, "symmetry": "Bu (⊥ b)", "relative_intensity": 32, "raman_active": false, "kinetic_energy": "N 94%", "motion": "stretches Zn–N"}, {"frequency_cm-1": 686, "symmetry": "Ag", "relative_intensity": null, "raman_active": true, "kinetic_energy": "N 93%", "motion": "stretches Zn–N"}]}, "ground_state": {"method": "r²SCAN", "program": "dft", "energy_above_hull_meV_per_atom": 67, "magnetic_order": "none"}, "notes_on_the_results": {"notes": ["The Born charges, as means over directions and each element's atoms, are 1.82 for Mg, 1.39 for Zn and −2.52 for N. A line's dipole needn't follow from the mean Born charges, since their principal values run from 0.23 to 2.30 for Zn and from −3.20 to −1.90 for N.", "The remaining notes are on the crystal's structure and ground state.", "The crystal lies 67 meV per atom above another structure of this formula, one from our own calculations in space group I4/mmm.", "At its size, the gap in r²SCAN is typically 20 to 40% too narrow, by our tests, and can be under half the real one."]}, "run_times": {"this_property": ["r²SCAN DFPT Γ-point phonons, permittivity and Born charges with their ground state (10 atoms, 192 k-points, 720-point k-mesh for the density and further k-points of its own for the field's response): 69 s on 16 vCPUs (AMD EPYC)."]}}